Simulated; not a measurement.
{"formula": "Mn2Cu3Sb4", "space_group": "P6_3/mmc", "property": "electric field gradients and quadrupole couplings", "method": {"name": "r²SCAN", "program": "dft", "known_error": "In our tests on 74 crystals, none a known magnet or with a U, 83 quadrupole couplings lay typically 10% from the measured ones, but small ones can be far off, and in four salts with nearly degenerate d orbitals Fe's Mössbauer splittings were mostly 1.6 to 3 times too large."}, "notes": ["The gradients are for atoms at rest. Vzz is the tensor's principal value of largest size. A coupling is the size of eQVzz/h, for the isotope's tabulated quadrupole moment Q (Stone, IAEA, INDC(NDS)-0833, 2021). A site's number counts its element's sites in the structure's order.", "Spin–orbit coupling is left out, which can move the gradients at and beside Sb. In our tests it moved some heavy elements' by next to nothing, and Bi's in Bi₂Se₃ by over half.", "The gradients are those of the magnetic state, whose order, uneven filling of the orbitals or slight distortion can give a site a gradient or an asymmetry that the structure's symmetry forbids. Where it makes a site's atoms differ, the largest is given. An NQR line leaves out the hyperfine field of that order, which would split it.", "The remaining notes are on the crystal's structure and ground state.", "r²SCAN can give a metal moments that are too large, or that the real one lacks, and can choose the wrong order."], "values": {"sites": {"Mn1": {"Vzz_1e21_V_per_m2": -4.75, "asymmetry": 0.0, "isotope": "55Mn", "quadrupole_coupling_size_MHz": 37.9, "highest_NQR_line_MHz": 11.4}, "Mn2": {"Vzz_1e21_V_per_m2": 1.25, "asymmetry": 0.0, "isotope": "55Mn", "quadrupole_coupling_size_MHz": 9.99, "highest_NQR_line_MHz": 3.0}, "Cu": {"Vzz_1e21_V_per_m2": 1.7, "asymmetry": 0.38, "Vzz_axis": "at right angles to c", "isotope": "63Cu", "quadrupole_coupling_size_MHz": 9.05, "highest_NQR_line_MHz": 4.63}, "Sb1": {"Vzz_1e21_V_per_m2": -14.3, "asymmetry": 0.0, "isotope": "121Sb", "quadrupole_coupling_size_MHz": 188, "highest_NQR_line_MHz": 56.4}, "Sb2": {"Vzz_1e21_V_per_m2": -22.0, "asymmetry": 0.43, "isotope": "121Sb", "quadrupole_coupling_size_MHz": 289, "highest_NQR_line_MHz": 83.7}}}, "structure": {"cell": {"a": 8.548, "c": 5.312}, "sites": [["Mn", "2a", 0, 0, 0], ["Mn", "2c", "1/3", "2/3", 0.25], ["Cu", "6g", 0.5, 0, 0], ["Sb", "2d", "1/3", "2/3", 0.75], ["Sb", "6h", 0.1557, 0.3114, 0.25]], "relaxed_in": "r²SCAN", "starting_structure": "a guess, made by putting other elements into another crystal's structure, and relaxing or resizing it with learned potentials"}, "ground_state": {"method": "r²SCAN", "program": "dft", "energy_above_hull_meV_per_atom": 90, "magnetic_order": "ferromagnetic"}, "notes_on_the_results": {"notes": ["By Löwdin's projections, Cu's d orbitals hold 9.77 electrons, and dxy + dx²−y² − (dxz + dyz)/2 − dz² is −0.01, with z along the axis of Vzz. These counts move charge from anions to cations, so they compare only between sites with like neighbours, and to about 0.03 electron. A positive imbalance makes Vzz more positive, but uneven p orbitals, which aren't counted, often outweigh it.", "At Mn1, Mn2, Sb1 and Sb2, a coarser mesh of k-points may change the gradient by up to a quarter, or by 0.04 × 10²¹ V/m² where it is small."]}, "run_times": {"this_property": ["r²SCAN single point with electric field gradients, 2 runs (18 atoms, spin-polarised): 69 s (360 k-points) and 75 s (768 k-points) on 16 vCPUs.", "r²SCAN single point (18 atoms, 360 k-points, spin-polarised): 53 s on 16 vCPUs (AMD EPYC).", "Together these used 53 vCPU-minutes."]}}